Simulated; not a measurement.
{"formula": "Sr2FeRhO6", "space_group": "R-3", "property": "phonon spectrum", "method": {"name": "harmonic phonons by finite displacements in r²SCAN+U", "program": "The DFT code for the forces and phonopy 4.13 for the interpolation, with our own scripts for the force constants and sums", "known_error": "In our tests on crystals that r²SCAN makes magnetic metals, the highest optical frequency at Γ, without any longitudinal shift, was typically 4% from the measured one and at worst 19% (12 crystals), but it gave a stable ferromagnet (hcp Co) a large imaginary mode in two programs."}, "notes": ["The force constants are from frozen waves at 4 distinct wavevectors, on a superlattice that is at least 11 Å across. The softest waves were calculated again with more k-points.", "The electrons are smeared by 0.15 eV, which weakens any anomaly that comes from the Fermi surface.", "The sums over the modes are given whether or not the crystal survives to each temperature, and leave out anharmonicity, thermal expansion, the electrons' part and the spins' part.", "The k-points can move a metal's low modes far: in our tests a denser mesh raised one by half in one metal, and made a large imaginary one real in another.", "An instability that the Fermi surface causes between the calculated wavevectors could be missed, as could a weak one to a uniform strain.", "The Debye temperature is that of a Debye spectrum with the same mean frequency, and can lie far from the usual one, which rests on the sound waves.", "The dispersion's lines are in the reciprocal axes of the conventional cell, and run from Γ up to the wave that doubles the primitive cell. A point with * is interpolated, which is least sure for the lowest branches, and can make a real mode imaginary.", "Wavevectors q are in the reciprocal axes of the conventional cell.", "The remaining notes are on the crystal's structure and ground state.", "r²SCAN+U can choose the wrong magnetic order, or give one to a crystal that really has none."], "caution": "Some of these results are doubtful; see the notes after them.", "structure": {"cell": {"a": 5.559, "c": 13.509}, "sites": [["Sr", "6c", 0, 0, 0.25], ["Fe", "3a", 0, 0, 0], ["Rh", "3b", 0, 0, 0.5], ["O", "18f", 0.0034, 0.4672, 0.2494]], "relaxed_in": "r²SCAN+U (U = 2.5 eV on Fe)", "starting_structure": "a calculated one, made by putting other elements into a structure from the Materials Project or the Crystallography Open Database and relaxing it with the learned potential PET-OMat"}, "values": {"has_imaginary_modes": false, "highest_frequency_cm-1": 739, "optical_frequencies_at_gamma_cm-1": [32, 32, 131, 133, 144, 147, 147, 152, 152, 258, 258, 258, 282, 282, 313, 367, 374, 378, 378, 391, 391, 511, 511, 574, 585, 585, 733], "frequencies_at_zone_boundary_cm-1": {"q = (0, 1/2, 1)": [48, 97, 111, 114, 115, 119, 138, 140, 156, 167, 245, 250, 250, 261, 274, 297, 297, 305, 310, 327, 383, 393, 416, 422, 453, 548, 569, 576, 578, 699], "q = (1/2, 0, 1/2)": [87, 87, 106, 107, 118, 121, 155, 159, 174, 176, 208, 221, 237, 239, 243, 247, 310, 327, 328, 348, 366, 380, 381, 435, 530, 534, 551, 559, 618, 739], "q = (0, 0, 3/2)": [105, 105, 108, 109, 109, 113, 170, 170, 174, 174, 210, 216, 241, 241, 242, 270, 308, 308, 345, 345, 364, 381, 381, 421, 533, 533, 553, 553, 610, 737]}, "dispersion_cm-1": {"(ζ, 0, 0)": {"ζ = 0": [0, 0, 0, 32, 32, 131, 133, 144, 147, 147, 152, 152, 258, 258, 258, 282, 282, 313, 367, 374, 378, 378, 391, 391, 511, 511, 574, 585, 585, 733], "ζ = 3/4*": [87, 94, 108, 119, 121, 124, 143, 165, 169, 172, 187, 212, 239, 247, 260, 276, 302, 320, 333, 352, 364, 371, 404, 420, 509, 528, 554, 579, 599, 729], "ζ = 3/2": [48, 97, 111, 114, 115, 119, 138, 140, 156, 167, 245, 250, 250, 261, 274, 297, 297, 305, 310, 327, 383, 393, 416, 422, 453, 548, 569, 576, 578, 699]}, "(ζ, ζ, 0)": {"ζ = 0": [0, 0, 0, 32, 32, 131, 133, 144, 147, 147, 152, 152, 258, 258, 258, 282, 282, 313, 367, 374, 378, 378, 391, 391, 511, 511, 574, 585, 585, 733], "ζ = 1/3*": [88, 100, 103, 111, 116, 118, 152, 160, 167, 190, 205, 224, 239, 245, 266, 280, 291, 324, 328, 346, 364, 366, 422, 427, 497, 516, 559, 583, 603, 717], "ζ = 1/2": [48, 97, 111, 114, 115, 119, 138, 140, 156, 167, 245, 250, 250, 261, 274, 297, 297, 305, 310, 327, 383, 393, 416, 422, 453, 548, 569, 576, 578, 699]}, "(0, 0, ζ)": {"ζ = 0": [0, 0, 0, 32, 32, 131, 133, 144, 147, 147, 152, 152, 258, 258, 258, 282, 282, 313, 367, 374, 378, 378, 391, 391, 511, 511, 574, 585, 585, 733], "ζ = 3/4*": [66, 66, 105, 108, 108, 121, 147, 147, 147, 160, 160, 176, 250, 250, 267, 296, 296, 298, 356, 358, 358, 390, 390, 401, 518, 518, 573, 573, 591, 736], "ζ = 3/2": [105, 105, 108, 109, 109, 113, 170, 170, 174, 174, 210, 216, 241, 241, 242, 270, 308, 308, 345, 345, 364, 381, 381, 421, 533, 533, 553, 553, 610, 737]}}, "density_of_states": {"bin_width_cm-1": 40, "percent_of_modes": [0, 2, 15, 10, 8, 5, 11, 8, 8, 7, 6, 1, 3, 4, 7, 1, 0, 1, 2]}, "mean_frequency_cm-1": 301, "mean_frequency_by_element_cm-1": {"Sr": 123, "Fe": 233, "Rh": 273, "O": 377}, "debye_temperature_of_the_mean_frequency_K": 578, "widest_gap_cm-1": 81, "branch_groups": [{"branches": 24, "range_cm-1": [0, 435], "kinetic_energy_percent": {"O": 51, "Sr": 25, "Fe": 12, "Rh": 11}}, {"branches": 5, "range_cm-1": [453, 618], "kinetic_energy_percent": {"O": 94}}, {"branches": 1, "range_cm-1": [699, 739], "kinetic_energy_percent": {"O": 95}}], "zero_point_energy_meV_per_atom": 56.1, "vibrational_free_energy_meV_per_atom": {"50 K": 56, "100 K": 54, "200 K": 43, "298 K": 24, "600 K": -74, "1000 K": -260}, "vibrational_entropy_J_per_K_mol_atoms": {"50 K": 1.5, "100 K": 5.9, "200 K": 15.1, "298 K": 22.6, "600 K": 38.2, "1000 K": 50.5}, "isochoric_heat_capacity_J_per_K_mol_atoms": {"50 K": 3.6, "100 K": 9.6, "200 K": 17.0, "298 K": 20.4, "600 K": 23.6, "1000 K": 24.4}, "isochoric_specific_heat_at_298_K_J_per_g_K": 0.475, "mean_on_site_force_constant_N_per_m": {"Sr": 88, "Fe": 191, "Rh": 587, "O": 160}, "rms_displacement_along_one_axis_at_298_K_Å": {"Sr": 0.085, "Fe": 0.064, "Rh": 0.053, "O": 0.096}, "rms_displacement_along_one_axis_at_0_K_Å": {"Sr": 0.041, "Fe": 0.038, "Rh": 0.029, "O": 0.061}, "rms_displacement_by_axis_at_298_K_Å": {"Sr": {"c": 0.086, "perpendicular to c": 0.085}, "Fe": {"c": 0.063, "perpendicular to c": 0.064}, "Rh": {"c": 0.053, "perpendicular to c": 0.053}, "O": {"c": 0.1, "perpendicular to c": 0.094}}}, "ground_state": {"method": "r²SCAN+U", "program": "dft", "energy_above_hull_meV_per_atom": 0, "magnetic_order": "ferromagnetic"}, "notes_on_the_results": {"notes": ["The zone's boundary is listed only where a wave doubles the cell. The softest mode there has 67% of its kinetic energy on O and 33% on Sr. O moves furthest.", "It's calculated as a metal, without LO–TO splitting, so if the real crystal has a gap, the top of each band of modes may be too low.", "The forces are those of its calculated ferromagnetic order at 0 K.", "The remaining notes are on the crystal's structure and ground state.", "The Rh ions lie on a symmetry axis and, by a rough count from the net moment, may have their d level partly filled. Uniform strains that split it led to no clearly lower state, but no run started from a Jahn–Teller distortion that alternates from ion to ion. So r²SCAN+U could have missed a gap that needs such a distortion, or an order of the orbitals or charges.", "The crystal comes out as a metal with its U, which suits insulators: a U favours moments, and an order of charges or orbitals that would open a gap can be missed.", "The ground state leaves out spin–orbit coupling, which is strong on Rh, and can change or remove the moments, and with them the order and any gap."]}, "run_times": {"this_property": ["r²SCAN+U single point, 70 runs (spin-polarised): from 12 s (10 atoms, 8×8×8 k-mesh) to 3.3 min (20 atoms, 864 k-points) on 16 vCPUs (AMD EPYC), summing to 99 min.", "phonopy, phonon spectrum and thermal properties from given force constants (10 atoms): 2 s on 4 vCPUs (Intel Xeon).", "phonopy, phonon density of states from given force constants (10 atoms): 3 s on 4 vCPUs (Intel Xeon).", "phonopy, phonon dispersion from given force constants (10 atoms): 3 s on 4 vCPUs (Intel Xeon).", "Together these used 26 vCPU-hours."]}}